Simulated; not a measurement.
{"film": "amorphous In–Zn oxide (In:Zn = 2:1)", "defect": "an oxygen vacancy", "method": "Plane-wave PAW DFT in VASP 6.6.1, with the potentials In_d, Ga_d_GW, Zn, O and H, at 450 eV, in a periodic amorphous cell of about 72 metal atoms, made self-consistent at the one k-point (¼, ¼, ¼). Each run begins with a rough one in PBEsol, which in a charged cell gives a BRMIX warning, as it starts from neutral atoms. Every run is a single point at a structure that r²SCAN relaxed in our DFT code, in a cell that a learned potential had quenched. A defect's structure is a minimum from a search about one site. It needn't be the lowest there, nor its charge the stable one. The cell has one defect for about 100 O, and a uniform background cancels any charge. Its O are matched to the perfect film's by the least movement, which also names any vacant site, and a distance from the defect is from the nearest of that site and its H. r²SCAN and LAK are meta-GGAs, and HSE06 is a screened hybrid. A shift is a core electron's binding energy, as XPS sees it, less its element's mean in the perfect cell. An initial-state shift has no hole, and is that of the depth of r²SCAN's 1s level, for the metals too. A shift with the hole comes from the cost in total energy of taking an electron from one atom's O 1s, In 3d, Ga 2p or Zn 2p shell and out of the cell, while the valence electrons relax, without spin, and the atoms and the other core electrons are held. That cost less the 1s level's depth is set against its mean over eight O, or two atoms of that metal, drawn at random from the perfect cell, and the difference is added to the initial-state shift. A defect's cell is aligned with the perfect one on the levels of the half of the atoms that lie furthest from the defect. The atoms described are any hydroxyl's O, the nearest metal to any H on metal and, where electrons are trapped, the nearby metal or pair of metals whose spheres gain most s electrons in r²SCAN. Beside an H, those must also match the metals that hold the electrons in our DFT code. If that leaves no O or no metal, the most changed one is added, which is that within 4 Å whose 1s level the defect moves most, up or down. In, Ga and Zn count as bonded to O within 2.65, 2.35 and 2.5 Å, and to H within 2.45, 2.2 and 2.25, and H to O within 1.3.", "film's_making": "The film is modelled by 8 cubic, periodic and stoichiometric cells of 168 atoms, with no surface and no hydrogen of their own. A learned potential cooled each from a melt, at 30 K/ps from 1,900 to 700 K, at no pressure. Most compositions were cooled more slowly, but those like this one then tend to crystallise. r²SCAN relaxed the cells to zero pressure, though a cube keeps a shear stress of about 1 GPa, and aged them: it put a vacancy (neutral, and +2) or a proton at each O, or a hydride beside each metal atom, relaxed, undid that and relaxed again, and kept any form that was over 0.04 eV lower with no O–O or metal–metal bond. A wider search can still find lower ones. A sputtered or ALD film isn't made so, and its structure may differ.", "known_errors": "An initial-state shift can have the wrong sign beside a defect: in our first 450 or so defects, r²SCAN's hole added 0.4 to 1.0 eV at a hydroxyl, and took 0.3 to 1.0 eV from a metal with trapped electrons, 0.2 ± 0.1 from a hydride's metal and 0.1 ± 0.2 from an O beside a vacancy. Beside a charged defect that was alone, with no free carriers, the shifts would be roughly 0.2 eV higher for each positive charge and lower for each negative one, which can be 100% of them, and that isn't added. The few drawn atoms leave the zero of the shifts with a hole unsure by about 0.04 eV, or 8% of a shift of 0.5 eV. In five defects' cells, a cutoff of 600 eV or four k-points moved r²SCAN's shifts by at most 0.01 eV, or 2% of their mean size. Between gases, such shifts were within about 5% of those of PySCF with all electrons, though each metal had only two or three gases. No larger cell was tried, and no second code has repeated a film.", "lab_check": "Against hydroxyls' measured O 1s shifts in eight crystalline hydroxides and oxyhydroxides, r²SCAN's were 14% (0.16 eV) off on average, mostly too small, which passes our bar of 25%. LAK's and HSE06's were 12% off. In amorphous InGaZnO₄, ZnGa₂O₄ and ZnAl₂O₄, seven separations of O 1s from a metal's line, less the same in that metal's own oxide, were 92% (0.23 eV) off in r²SCAN, which misses that bar, though the sources themselves scatter by 0.1 to 0.3 eV. The shifts of metal–metal bonds in GaSe and InSe had the right sign and were 33% too small, but are too few for a test. No shift at a vacancy or a hydride was checked.", "series": "XPS shifts: oxygen vacancies in amorphous In–Zn oxide (In:Zn = 2:1)", "cell": {"name": "cell 6, site 77", "atoms_with_no_defect": "In48 Zn24 O96", "side_Å": 13.01, "film's_density_g/cm³": 6.48}, "charge": "+2", "metals_about_the_vacant_site_in_the_perfect_film": "In3", "atoms_within_4_Å_of_the_defect_or_described_below,_by_their_numbers_in_this_cell,_xyz_in_Å": "the vacant site: 0.00 0.00 0.00; In 13: -0.07 -2.42 -0.23; In 22: -1.53 0.50 1.89; O 132: 1.79 -1.84 0.55; O 92: -1.00 -1.64 -1.90; O 126: -2.68 0.38 0.03; O 73: -0.97 2.38 0.90; Zn 68: 0.96 2.43 1.10; O 111: -0.02 -0.69 2.76; O 75: 1.82 2.38 -0.75; O 94: -1.66 -2.42 1.11; In 6: 1.33 1.34 -2.55; O 93: 1.97 1.20 2.25; In 33: -2.81 -0.71 -1.82; O 74: 2.63 -0.22 -2.22; In 28: -2.33 2.42 -0.79; In 20: 2.33 -1.06 2.38; O 159: -0.59 3.07 -2.06; O 153: -0.29 0.72 -3.68", "about_this_form": ["A wider search in r²SCAN has since found a lower form at this site and charge."], "atoms": [{"line": "O 1s of atom 132", "is": "the most changed O within 4 Å", "neighbours_(and_how_many_O_each_metal_has)": "Zn at 1.92 Å (3 O), In at 2.06 Å (6 O), In at 2.09 Å (4 O)", "from_the_defect_Å": 2.63, "in_the_perfect_film": "Zn at 1.88 Å (3 O), In at 2.04 Å (6 O), In at 2.13 Å (5 O)", "moved_from_there_Å": 0.3, "initial-state_shift_in_r²SCAN_eV": 0.39, "of_which_the_change_from_the_perfect_film_eV": 0.43, "shift_with_the_hole_eV": {"r²SCAN": 0.42, "LAK": 0.45, "HSE06": 0.46}}, {"line": "In 3d of atom 13", "is": "the most changed metal within 4 Å", "neighbours": "O at 2.07, 2.08, 2.09 and 2.13 Å; nearest metal Zn at 3.22 Å", "from_the_defect_Å": 2.43, "in_the_perfect_film": "O at 2.12, 2.12, 2.13, 2.15 and 2.23 Å; nearest metal Zn at 3.32 Å", "moved_from_there_Å": 0.27, "initial-state_shift_in_r²SCAN_eV": 0.48, "of_which_the_change_from_the_perfect_film_eV": 0.52, "shift_with_the_hole_eV": {"r²SCAN": 0.43, "LAK": 0.42, "HSE06": 0.5}}], "other_atoms_within_4_Å": {"columns": "the atom (and its neighbours), its distance from the defect in Å, its initial-state shift in r²SCAN, and the change in that from the perfect film, in eV", "rows": ["In 22 (5 O, was 6 O) 2.48 0.59 0.25", "O 92 (In3) 2.70 0.06 0.29", "O 126 (In4) 2.71 0.62 0.29", "O 73 (In2Zn2) 2.72 0.31 0.36", "Zn 68 (4 O) 2.83 0.29 0.17", "O 111 (In4) 2.84 0.49 0.40", "O 75 (In3Zn) 3.09 0.61 0.19", "O 94 (In2Zn) 3.14 0.03 0.13", "In 6 (5 O, was 4 O) 3.18 0.60 0.45", "O 93 (In3Zn) 3.22 0.17 0.18", "In 33 (5 O) 3.43 -0.03 0.09", "O 74 (In3) 3.45 -0.26 0.05", "In 28 (6 O) 3.46 0.24 0.09", "In 20 (6 O) 3.50 0.31 0.12", "O 159 (In4Zn, was In3Zn) 3.74 0.06 0.17", "O 153 (In3) 3.76 0.11 0.07"]}, "initial-state_shifts_in_r²SCAN_of_the_cell's_95_O": {"mean_change_from_the_perfect_film_of_the_11_within_4_Å_eV": 0.23, "greatest_eV": {"here": 0.84, "at_the_same_sites_in_the_perfect_film": 0.66}, "number_over_+0.8_eV": {"here": 1, "at_the_same_sites_in_the_perfect_film": 0}}, "rough_addition_to_the_shifts_beside_the_defect_if_it_were_alone,_with_no_background_or_free_carriers,_as_a_point_charge_in_the_film's_calculated_static_permittivity_eV": 0.36, "mean_seconds_for_one_hole_on_16_vCPUs,_with_the_last_two_starting_from_r²SCAN's_orbitals": {"the start in PBEsol": 274, "r²SCAN": 524, "LAK": 560, "HSE06": 2378}, "run_times": ["r²SCAN ground state, with core levels and field gradients, in VASP, 2 runs (167 to 168 atoms): 589 to 707 s each on 16 vCPUs (AMD EPYC, Intel Xeon).", "single points with a core hole in r²SCAN, then LAK, then HSE06, in VASP, 2 runs (167 atoms): 3,356 to 4,120 s each on 16 vCPUs (AMD EPYC, Intel Xeon).", "LAK ground state, with core levels and field gradients, in VASP (167 atoms): 963 s on 16 vCPUs (AMD EPYC).", "HSE06 ground state, with core levels and field gradients, in VASP (167 atoms): 2,293 s on 16 vCPUs (AMD EPYC)."]}